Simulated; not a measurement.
{"formula": "BaNpCl6", "space_group": "R-3", "property": "band gap", "method": {"name": "HSE06, without phonons or spin–orbit coupling", "program": "dft", "known_error": "We have no test on such magnets, and in our tests on four magnetic dioxides of actinides HSE06 missed the measured gap by 0.3 eV on average."}, "notes": ["The least direct gap is taken within one spin.", "Spin–orbit coupling, which is left out, splits a partly filled f shell, and may change this gap markedly.", "Coordinates of k are in the reciprocal axes of the conventional cell.", "The remaining notes are on the crystal's structure and ground state.", "A partly filled 5f shell has several states in r²SCAN, and a calculation can end in one that is up to 0.1 eV per atom above the lowest, with another gap and another ranking of the magnetic orders.", "The ground state's moments on neptunium are the spins alone, without the orbital moments that spin–orbit coupling brings. The real moments on neptunium, and their order, may be quite different, or they may vanish.", "r²SCAN puts the filled 5f levels of neptunium too high and the empty ones too low, so the real gap may be much wider than r²SCAN's, as it was by 1.5 to 2 eV in our tests of three dioxides.", "r²SCAN+rVV10 can choose the wrong magnetic order, or give one to a crystal that really has none."], "caution": "Some of these results are doubtful; see the notes after them.", "values": {"band_gap_eV": 3.6, "gap_type": "indirect", "valence_top_at": "Γ", "conduction_bottom_at": "zone-boundary point k = (0, 0, 1.5)", "least_direct_gap_eV": 3.69, "least_direct_gap_at": "zone-boundary point k = (0.5, 0, 0.5)", "band_gap_with_spin_orbit_eV": null}, "structure": {"cell": {"a": 6.769, "c": 19.239}, "sites": [["Ba", "3a", 0, 0, 0], ["Np", "3b", 0, 0, 0.5], ["Cl", "18f", 0.0464, 0.3356, 0.422]], "relaxed_in": "r²SCAN+rVV10", "starting_structure": "a calculated one from the Alexandria database"}, "ground_state": {"method": "r²SCAN+rVV10", "program": "dft", "energy_above_hull_meV_per_atom": 30, "band_gap_eV": 1.8, "band_gap_with_spin_orbit_eV": 1.62, "magnetic_order": "ferromagnetic", "kind_of_order_is_decided_in_this_method": false}, "notes_on_the_results": {"notes": ["Both edges belong to the majority spin.", "HSE06's state is the lower of two that were found with the d or f orbitals filled differently, by 137 meV per atom.", "HSE06 with spin–orbit coupling isn't set up here for magnets. The change that the coupling makes in r²SCAN+rVV10 would leave a gap of 3.42 eV, but what it does to this partly filled shell there needn't hold in HSE06.", "The remaining notes are on the crystal's structure and ground state.", "The magnetic order is undecided, since the lowest states are too close to rank with confidence.", "The gap depends on the order: in r²SCAN+rVV10 and on the same k-points, another state, with opposed spins and no net moment, has a gap that is 0.09 eV wider."]}, "run_times": {"this_property": ["HSE06 single point with band energies, 2 runs (8 atoms, 3×3×3 k-mesh, bands at 4 k-points, spin-polarised): 2.8 to 2.9 min each on 16 vCPUs (Intel Xeon).", "PBEsol+U single point, 7 runs (8 atoms, 16 k-points, spin-polarised): 7 s to 1.9 min each on 4 vCPUs (Intel Xeon), summing to 6.7 min.", "PBEsol+U search for the lowest filling of the orbitals (8 atoms, 16 k-points, spin-polarised, light settings): 4.5 min on 4 vCPUs (Intel Xeon).", "Together these used 2.3 vCPU-hours."]}}